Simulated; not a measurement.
{"formula": "Li2SrMnBr6", "space_group": "R3", "property": "refractive index and optical absorption", "method": {"name": "r²SCAN+U+rVV10 by independent particles, moved to HSE06's gap, without excitons, local fields, phonons or spin–orbit coupling", "program": "dft", "known_error": "We have no test on magnets, and in our tests on 54 other crystals with direct gaps over 1.2 eV, it missed the refractive index measured below the gap by 3% on average."}, "notes": ["In a magnet one shift for all transitions is crude, and those within an ion's own shell, which colour many such crystals, are missing.", "The onsets share the error of HSE06's gap. We have no test on such salts of divalent manganese, and in our tests on ten ionic halides without moments, to which it gave 4 to 6 eV, HSE06 was 1.1 to 2.6 eV narrower than the measured band gap.", "The remaining notes are on the crystal's structure and ground state.", "In our tests on five chlorides and bromides, the gap in r²SCAN with a U was up to 1.5 eV too narrow.", "r²SCAN+U+rVV10 can choose the wrong magnetic order, or give one to a crystal that really has none."], "caution": "The crystal's structure or ground state is in some doubt; see the notes after the results.", "values": {"refractive_index_at_long_wavelengths": 1.84, "electronic_permittivity": 3.37, "refractive_index_at_589_nm": 1.87, "refractive_index_at_589_nm_by_polarisation": {"across c": 1.88, "along c": 1.87}, "birefringence_at_long_wavelengths": 0.007, "birefringence_at_589_nm": 0.008, "abbe_number": 33, "onset_of_direct_absorption_at_1_per_μm_eV": 5.5, "onset_above_band_gap_eV": 0.42, "onset_of_direct_absorption_at_10_per_μm_eV": 5.63, "direct_absorption_at_589_nm_per_μm": 0, "efficiency_of_an_ideal_solar_cell_0.5_μm_thick_by_direct_absorption_percent": 0.0}, "structure": {"cell": {"a": 6.971, "c": 19.148}, "sites": [["Li", "3a", 0, 0, 0], ["Li", "3a", 0, 0, 0.494], ["Sr", "3a", 0, 0, 0.1951], ["Mn", "3a", 0, 0, 0.6873], ["Br", "9b", 0.0011, 0.3372, 0.756], ["Br", "9b", 0.0136, 0.6226, 0.2628]], "relaxed_in": "r²SCAN+U+rVV10 (U = 1.7 eV on Mn)", "starting_structure": "a calculated one from the Alexandria database"}, "ground_state": {"method": "r²SCAN+U+rVV10", "program": "dft", "energy_above_hull_meV_per_atom": 50, "magnetic_order": "ferromagnetic", "kind_of_order_is_decided_in_this_method": false}, "notes_on_the_results": {"notes": ["Every transition is moved up by 0.63 eV, which makes the least direct gap 5.17 eV, as in HSE06. The band gap in HSE06 is 5.08 eV, and without phonons nothing is absorbed between the two.", "The transition across r²SCAN+U+rVV10's least direct gap, at Γ, is weak: its Kane energy 2|p|²/m is 0.27 eV, as a mean over polarisations (0.41 across c and 0.00 along c). That is summed over the 2 transitions within about 0.03 eV of the lowest. The first transition at that point whose mean Kane energy is 1 eV or more lies 0.28 eV higher.", "Direct absorption that is under 1 per μm, but can still matter in a thick piece, begins at the least direct gap of 5.17 eV.", "The polarisations' onsets lie close together: their spread, from where one reaches 1 per μm to where all do, is 0.04 eV.", "Up to 12 eV, the mean ε₂, smoothed by 0.1 eV, has a peak of 5.7 at 8.1 eV.", "The remaining notes are on the crystal's structure and ground state.", "The magnetic order is undecided, since the lowest states are too close to rank with confidence.", "The gap depends on the order: in r²SCAN+U+rVV10 and on the same k-points, another state, with opposed spins and no net moment, has a gap that is 0.05 eV wider."]}, "run_times": {"this_property": ["HSE06 single point with band energies (10 atoms, 25 k-points, bands at 6 k-points, spin-polarised): 39 s on 16 vCPUs (Intel Xeon).", "r²SCAN+U+rVV10 single point with independent-particle optics (10 atoms, 162 k-points, 81-point k-mesh for the optics, 98 bands, k·p interpolation between the k-points, spin-polarised): 53 s on 16 vCPUs (Intel Xeon).", "r²SCAN+U+rVV10 single point with independent-particle optics (10 atoms, 162 k-points, 1 k-point for the optics, 38 empty bands, spin-polarised): 37 s on 16 vCPUs (Intel Xeon).", "Together these used 34 vCPU-minutes."]}}